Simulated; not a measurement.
{"formula": "LiAgPd2F8", "space_group": "Cmmm", "property": "magnetic ground state among collinear orders", "method": {"name": "r²SCAN", "program": "dft", "known_error": "On insulators without a U in our tests, it told rightly whether a magnet has a net moment or is an antiferromagnet in 124 of 135, missed measured ordered moments by 0.4 μB on average, and gave an order to 9 of 22 that really have none. Its competing phases and elements may have used any of our builds. Put on one zero, their energies agreed within 0.13 meV per atom in nine of ten, but about one magnetic run in fifty ended in another state."}, "notes": ["The moments are spins alone, and a site's is that within a sphere whose radius is about 0.4 of its atom's shortest bond."], "caution": "Some of these results are doubtful; see the notes after them.", "values": {"magnetic_order": "antiferromagnetic", "kind_of_order_is_decided_in_this_method": true, "net_moment_μB_per_formula_unit": 0.0, "site_moments_μB": {"Pd": [0.62, -0.62]}, "list_of_orders": [{"order": "the ground state's order (spins opposed in all of the Pd–Pd pairs at 3.19 Å, all at 3.44 Å and none at 4.88 Å)", "energy_meV_per_magnetic_atom": -33}, {"order": "spins opposed in none of the Pd–Pd pairs at 3.19 Å, all at 3.44 Å and all at 4.88 Å", "energy_meV_per_magnetic_atom": -32}, {"order": "spins opposed in none of the Pd–Pd pairs at 3.19 Å, all at 3.44 Å and none at 4.88 Å", "energy_meV_per_magnetic_atom": -31}, {"order": "spins opposed in all of the Pd–Pd pairs at 3.19 Å, none at 3.44 Å and none at 4.88 Å", "energy_meV_per_magnetic_atom": -4.9}, {"order": "parallel spins", "energy_meV_per_magnetic_atom": 0}]}, "structure": {"cell": {"a": 6.685, "b": 7.022, "c": 6.72}, "sites": [["Li", "2a", 0, 0, 0], ["Ag", "2d", 0, 0, 0.5], ["Pd", "4l", 0, 0.5, 0.241], ["F", "4i", 0, 0.3114, 0], ["F", "4j", 0, 0.3264, 0.5], ["F", "8o", 0.2094, 0, 0.2306]], "relaxed_in": "r²SCAN", "starting_structure": "a calculated one from the Alexandria database"}, "ground_state": {"method": "r²SCAN", "program": "dft", "energy_above_hull_meV_per_atom": 46}, "notes_on_the_results": {"notes": ["By their coarse meshes of k-points, the list's energies can be several meV off.", "Spins are opposed in all of the Pd–Pd pairs at 3.24 Å and in all at 3.48 Å. The spins form alternating (001) layers, 3.2 to 3.5 Å apart.", "This is the lowest state found from 12 collinear starts. The list's distances and energies, per Pd, are from rougher runs with fewer k-points, on the structure relaxed from parallel spins. With the two compared states relaxed and with the full k-points, this state lies 45 meV per Pd below parallel spins. The list leaves out further states, from −3.2 up.", "Without a U, the gap in r²SCAN of a compound with moments on an open d shell can be several times too narrow."]}}